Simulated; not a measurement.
{"formula": "C11H11NO2", "space_group": "P2_1", "property": "refractive index and optical absorption", "method": {"name": "r²SCAN+rVV10 by independent particles, moved to HSE06's gap, without excitons, local fields, phonons or spin–orbit coupling", "program": "dft", "known_error": "In our tests on three crystals of molecules or rare-gas atoms the refractive index was 6 to 9% too high, partly because their relaxed cells are denser than the measured ones."}, "notes": ["Local fields, which are strong in a molecule or a molecular ion, would lower the index most along its bonds, and can halve the birefringence, though they hardly changed a carbonate's.", "The onsets rest on HSE06's gap, which is too narrow in such crystals, and leave out excitons, which lower a real edge and so take back much of that error, or reverse it. In our two tests, that gap lay 0.3 and 0.4 eV above the measured edge of absorption.", "Coordinates of k are in the reciprocal axes of the conventional cell.", "The remaining notes are on the crystal's structure and ground state.", "In a crystal of molecules, the gap in r²SCAN+rVV10 was typically 35 to 45% narrower than by G₀W₀ in our tests."], "structure": {"cell": {"a": 6.554, "b": 6.891, "c": 10, "beta": 103.51}, "sites": [["C", "2a", -0.003, 0, 0.4288], ["C", "2a", 0.0966, 0.0049, 0.5673], ["C", "2a", 0.1114, 0.0319, 0.3299], ["C", "2a", 0.1909, 0.9277, 0.91], ["C", "2a", 0.3116, 0.0424, 0.6104], ["C", "2a", 0.3249, 0.0717, 0.3716], ["C", "2a", 0.3316, 0.2029, 0.8359], ["C", "2a", 0.3439, 0.8544, 0.8308], ["C", "2a", 0.3444, 0.5517, 0.2054], ["C", "2a", 0.4174, 0.035, 0.7637], ["C", "2a", 0.424, 0.0791, 0.5108], ["H", "2a", 0.0043, 0.9762, 0.6423], ["H", "2a", 0.0348, 0.0255, 0.2213], ["H", "2a", 0.1067, 0.2107, 0.9583], ["H", "2a", 0.1693, 0.4679, 0.602], ["H", "2a", 0.2701, 0.7428, 0.7584], ["H", "2a", 0.2796, 0.4332, 0.255], ["H", "2a", 0.2792, 0.5426, 0.0948], ["H", "2a", 0.2963, 0.6902, 0.2411], ["H", "2a", 0.4166, 0.0918, 0.2954], ["H", "2a", 0.4096, 0.6104, 0.4595], ["H", "2a", 0.4736, 0.7855, 0.9039], ["O", "2a", 0.0804, 0.8315, 0.9668], ["O", "2a", 0.3743, 0.3737, 0.8328], ["N", "2a", 0.1963, 0.127, 0.9096]], "relaxed_in": "r²SCAN+rVV10", "starting_structure": "a measured one from the Crystallography Open Database"}, "values": {"refractive_index_at_long_wavelengths": 1.73, "electronic_permittivity": 3.0, "refractive_index_at_589_nm": 1.77, "refractive_index_at_589_nm_by_polarisation": {"along b": 1.69, "at 43° from a": 1.76, "at 29° from c": 1.85}, "birefringence_at_long_wavelengths": 0.144, "birefringence_at_589_nm": 0.161, "abbe_number": 30, "onset_of_direct_absorption_at_1_per_μm_eV": 4.99, "onset_above_band_gap_eV": 0.19, "onset_of_direct_absorption_at_10_per_μm_eV": 5.28, "direct_absorption_at_589_nm_per_μm": 0, "efficiency_of_an_ideal_solar_cell_0.5_μm_thick_by_direct_absorption_percent": 0.0}, "ground_state": {"method": "r²SCAN+rVV10", "program": "dft", "energy_above_hull_meV_per_atom": 147, "magnetic_order": "none"}, "notes_on_the_results": {"notes": ["Every transition is moved up by 0.83 eV, which makes the least direct gap 4.86 eV, as in HSE06. The band gap in HSE06 is 4.80 eV, and without phonons nothing is absorbed between the two.", "The transition across r²SCAN+rVV10's least direct gap, at the zone-boundary point k = (0, 0, 0.5), is weak: its Kane energy 2|p|²/m is 0.07 eV, as a mean over polarisations. The first transition at that point whose mean Kane energy is 1 eV or more lies 0.70 eV higher.", "Some polarisation reaches 1 per μm at 4.86 eV, and at 5.07 eV all of them do, a spread of 0.21 eV. The first polarisation lies nearly perpendicular to the bc plane and the last along b, 90° apart. In between, the strongest absorption falls back to 1.6 per μm, at 4.96 eV.", "Up to 12 eV, the mean ε₂, smoothed by 0.1 eV, has peaks of 5.7 at 6.1 eV, 4.9 at 6.6 eV, 1.1 at 7.3 eV and 0.88 at 8.9 eV."]}, "run_times": {"this_property": ["HSE06 single point with band energies (50 atoms, 12 k-points, bands at 8 k-points): 29 s on 16 vCPUs (AMD EPYC).", "r²SCAN+rVV10 single point with independent-particle optics (50 atoms, 40 k-points, 185 bands, k·p interpolation between the k-points): 33 s on 16 vCPUs (AMD EPYC).", "r²SCAN+rVV10 single point with independent-particle optics (50 atoms, 40 k-points, 1 k-point for the optics, 73 empty bands): 32 s on 16 vCPUs (AMD EPYC).", "Together these used 25 vCPU-minutes."]}}